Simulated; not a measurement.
{"formula": "Ca2ZrTiO6", "space_group": "P2_1/c", "property": "large polarons", "method": {"name": "r²SCAN, by Fröhlich's model and Feynman's solution of it, from the band masses, the Born charges and the vibrations at Γ", "program": "dft", "known_error": "In our tests on six simple semiconductors and halides, the electrons' coupling lay within 20% of the value that follows from measurements in five (listed by Devreese, arXiv:cond-mat/0004497) and was half of it in CuCl (whose measured phonon we took from memory), and holes, edges of d or f bands and compounds of Pb, Bi or Po weren't tested."}, "notes": ["Masses are in electron masses, at the polar phonons' energy from each band edge, and α is the Fröhlich coupling. The model leaves out short-range forces, which can trap a carrier whatever its α.", "The remaining notes are on the crystal's structure and ground state.", "In a wide-gap oxide of Ti, V, Nb, Ta, Mo or W, the gap in r²SCAN is typically 0 to 15% below the measured edge of absorption, by our tests."], "values": {"electron_frohlich_coupling": 2.68, "electron_polaron_binding_meV": 230, "electron_polaron_mass_m_e": 2.3, "hole_frohlich_coupling": null, "hole_polaron_binding_meV": null, "hole_polaron_mass_m_e": null, "mean_longitudinal_polar_phonon_meV": 83}, "structure": {"cell": {"a": 5.47, "b": 5.62, "c": 9.523, "beta": 124.81}, "sites": [["Ca", "4e", 0.2623, 0.0491, 0.7501], ["Zr", "2a", 0, 0, 0], ["Ti", "2d", 0.5, 0, 0.5], ["O", "4e", 0.1645, 0.0303, 0.2582], ["O", "4e", 0.2601, 0.6975, 0.0487], ["O", "4e", 0.3556, 0.2119, 0.0503]], "relaxed_in": "r²SCAN", "starting_structure": "a calculated one from the Alexandria database"}, "ground_state": {"method": "r²SCAN", "program": "dft", "energy_above_hull_meV_per_atom": 13, "magnetic_order": "none"}, "notes_on_the_results": {"notes": ["ε∞ is 4.85 and ε₀ is 60.7, and 1/ε∞ − 1/ε₀, as a mean over directions, is 0.189. The longitudinal polar modes that screen most lie between 57 and 92 meV.", "Electrons, at Γ: the conductivity mass is 1.3, and α uses ⟨√m⟩² = 1.2. Summed over the polar modes, α is 2.68, and with a mean phonon of 83 meV the length √(ħ/2mω) is 6.2 Å. The polaron is bound by 230 meV, and its mass is 2.3.", "Holes, at Γ: the conductivity mass is 4.3, and α uses ⟨√m⟩² = 4.5, over 2 bands. Summed over the polar modes, α is 5.22, and with a mean phonon of 83 meV the length √(ħ/2mω) is 3.2 Å. The polaron is bound by 468 meV, and its mass is 19. The bands' mixing, which is left out, would make the polaron heavier. By direction and band, the masses run from about 0.80 to 9.9 or more, so one mass stands for them only roughly. So heavy a carrier, with so short a length, may really be a small polaron, which this model doesn't describe. The conductivity mass and the polaron's mass are unsure, since they depend on how the band is interpolated and averaged between the calculated directions. The band is no ellipsoid, and by a rough estimate its warping could change the polaron's mass by over a fifth. None of these numbers for the holes counts as a value, since in some directions their band turns back short of the energy at which its mass is fitted, so that the fitted masses jump from one direction to the next.", "Each band within 0.12 eV of an edge is calculated out to 0.4 Å⁻¹ from it, and interpolated smoothly between the calculated directions. The conductivity mass is from the carriers' mean squared speed in those bands, by Boltzmann's weights. Their kT is set to two fifths of the phonons' energy, so that a parabolic band's current would be carried at that energy.", "For the coupling and the range of masses, a band is taken as a parabola in each direction, which understates α and the polaron's mass where it flattens further out. Where it doesn't reach the phonons' energy, the parabola is fitted where it comes nearest to that, and is rough. In the coupling, a split-off band counts by its Boltzmann factor at 300 K, or is left out if it's over 0.04 eV away and flat in some direction. A polaron's mass is the conductivity mass times the factor that Feynman's whole solution gives for the ellipsoid that best fits its band."]}, "run_times": {"this_property": ["r²SCAN DFPT Γ-point phonons, permittivity and Born charges with their ground state (20 atoms, 36 k-points, further k-points of its own for the field's response): 55 s on 16 vCPUs (AMD EPYC).", "r²SCAN single point with band energies (20 atoms, 36 k-points, bands at 105 k-points): 18 s on 16 vCPUs (AMD EPYC).", "r²SCAN single point with band energies, 4 runs (20 atoms, 36 k-points): from 9 s (bands at 6 k-points) to 11 s (bands at 17 k-points) on 4 vCPUs (AMD EPYC), summing to 38 s.", "r²SCAN single point with band energies (20 atoms, 36 k-points, bands at 169 k-points): 1.8 min on 4 vCPUs (Intel Xeon).", "Together these used 29 vCPU-minutes."]}}